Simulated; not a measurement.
{"formula": "Li3CeSb2", "space_group": "P-3m1", "property": "relaxed structure and formation energy", "method": {"name": "r²SCAN", "program": "dft", "known_error": "On compounds other than oxides and halides in our tests, it missed measured formation enthalpies by 0.06 eV per atom and volumes by 1.6% on average."}, "notes": ["A learned potential took the relaxation's first steps, and DFT finished it. No distortion of lower symmetry was looked for, except any that an order of spins or orbitals brings, so the crystal may be unstable against one.", "The values with spin–orbit coupling rest on a further run, with no atom moved and the spins started along c. All the others leave it out.", "The hull is built from a list of measured and predicted phases of these elements, in the same method. Most of those were relaxed by a learned potential and then loosely by DFT, which in a few left the potential's cell as it was.", "A label such as Li1 counts that element's sites, in the structure's order.", "The formation energy is relative to bcc Li, fcc Ce and rhombohedral Sb.", "Our list of phases has no other structure of this formula, so none was compared.", "r²SCAN leaves the 4f electron of trivalent Ce at the Fermi level, which can make an insulator a metal. A partly filled 4f shell has several states in r²SCAN, and a calculation can end in one that is up to 0.1 eV per atom above the lowest.", "Its gap is called direct or indirect in the zone of the magnetic cell, which is twice as large as the crystal's primitive cell and folds its bands.", "In our tests on intermetallic compounds and pnictides of trivalent Ce, HSE06 narrowed the gap in over a third, and widened it in most others. So the gap in r²SCAN can be too wide as well as too narrow.", "r²SCAN can choose the wrong magnetic order, or give one to a crystal that really has none.", "The moment on Ce is the spin alone, without the orbital moment, which opposes the spin and is usually larger."], "structure": {"cell": {"a": 4.619, "c": 7.419}, "sites": [["Li", "1a", 0, 0, 0], ["Li", "2d", "1/3", "2/3", 0.1426], ["Ce", "1b", 0, 0, 0.5], ["Sb", "2d", "1/3", "2/3", 0.7562]], "relaxed_in": "r²SCAN", "before_relaxation": {"source": "a calculated one from the Materials Project", "space_group": "P-3m1", "cell": {"a": 4.615, "c": 7.414}, "sites": [["Li", "1a", 0, 0, 0], ["Li", "2d", "1/3", "2/3", 0.1455], ["Ce", "1b", 0, 0, 0.5], ["Sb", "2d", "1/3", "2/3", 0.7568]]}}, "values": {"formation_energy_eV_per_atom": -0.998, "energy_above_hull_meV_per_atom": 0, "cohesive_energy_eV_per_atom": 3.3, "band_gap_eV": 0.58, "gap_is_direct": false, "least_direct_gap_eV": 0.59, "density_g_per_cm3": 4.9, "volume_Å3_per_atom": 22.84, "magnetic_order": "antiferromagnetic", "kind_of_order_is_decided_in_this_method": true, "net_moment_μB_per_formula_unit": 0.0, "formation_energy_with_spin_orbit_eV_per_atom": -0.997, "band_gap_with_spin_orbit_eV": 0.51, "dimensions_of_bonding": 3, "is_polar": false, "nearest_neighbours_Å": {"Li–Sb": 2.77, "Li–Li": 2.87, "Ce–Sb": 3.27}, "neighbours": {"Li1": "6 Li at 2.87 Å, 6 Sb at 3.22 Å and 2 Ce at 3.71 Å", "Li2": "4 Sb (3 at 2.77 and 1 at 2.87 Å), 3 Li at 2.87 Å and 3 Ce at 3.76 Å [3 more Li at 3.40 Å]", "Ce": "6 Sb at 3.27 Å and 8 Li (2 at 3.71 and 6 at 3.76 Å)", "Sb": "7 Li (3 at 2.77, 1 at 2.87 and 3 at 3.22 Å) and 3 Ce at 3.27 Å"}, "lowest_mixture_of_other_formulas": [{"formula": "Li3Sb", "space_group": "P6_3/mmc", "share_of_atoms": 0.667, "formation_energy_eV_per_atom": -0.742, "structure_is_from": "the Materials Project"}, {"formula": "CeSb", "space_group": "Fm-3m", "share_of_atoms": 0.333, "formation_energy_eV_per_atom": -1.414, "structure_is_from": "the Materials Project"}], "energy_above_that_mixture_meV_per_atom": -32}, "notes_on_the_results": {"notes": ["The relaxed crystal is itself among the listed phases, one from the Materials Project, and the Materials Project or the COD lists a sample in its space group."]}, "run_times": {"relaxation_and_ground_state": ["r²SCAN single point, 8 runs: from 7 s (6 atoms, 196 k-points, light settings) to 39 s (12 atoms, 48 k-points, spin-polarised) on 4 vCPUs (AMD EPYC), summing to 2.8 min.", "r²SCAN single point, 3 runs (12 atoms, spin-polarised): from 11 s (96 k-points, light settings) to 26 s (160 k-points) on 16 vCPUs (AMD EPYC), summing to 49 s.", "r²SCAN relaxation (6 atoms, 196 k-points, spin-polarised, 6 steps): 53 s on 4 vCPUs (AMD EPYC).", "r²SCAN single point with band energies, 2 runs (12 atoms, 160 k-points, spin-polarised): 35 s (bands at 34 k-points) and 37 s (bands at 154 k-points) on 16 vCPUs (AMD EPYC).", "r²SCAN+SOC single point with band energies (12 atoms, 48 k-points, bands at 13 k-points): 1.8 min on 16 vCPUs (AMD EPYC).", "Together these used 76 vCPU-minutes."]}}